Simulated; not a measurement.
{"film": "HfSi", "face": "HfSi(210)", "precursor": "HfCp2Cl2", "co_reactants": ["SiH2Cl2"], "abbreviations": {"CpH": "cyclopentadiene, C5H6", "Cp": "cyclopentadienyl, C5H5"}, "about": "A calculated cycle of thermal atomic layer deposition (ALD), in growth on one face of the film itself, so it says nothing of nucleation on another material. Its values are calculated, and use a measurement only where they say so. The precursor and the process may never have been tried, and volatility wasn't calculated. * marks an adsorbed species, (g) a gas and (s) a solid. Formulas show which atoms are joined, and no multiple bonds.", "caveat": "In rev-vdW-DF2's tests of this slab with Cl, CO and an adatom, a finer k-mesh than the energies' moved an energy of adsorption by up to 0.004 eV (0.2%), a wider cell (where the site was the same) by 0.009 eV (0.5%), and more held layers by 0.07 eV (4.1%), where the percentages are of those energies' mean size.", "series": ["Thermal ALD on HfSi(210) with SiH2Cl2, in which the metal's precursor changes", "Thermal ALD on HfSi(210) from HfCp2Cl2, in which the co-reactant changes", "Thermal ALD from HfCp2Cl2 and SiH2Cl2, in which the film or its face changes"], "conditions": "HfCp2Cl2 at 10 Pa for 2 s, then SiH2Cl2 at 100 Pa for 10 s, each followed by 5 s in vacuum.", "method": {"slab": "The slab was cut from the crystal at rev-vdW-DF2's lattice (a = 6.878, b = 3.778, c = 5.234 Å), and is 6.0 Å thick, with its lowest 42% of atoms held and Si outermost. In rev-vdW-DF2 it had the lowest surface energy of 39 endings of 9 low-index faces that aren't polar, each in its smallest cell, at chemical potentials midway between those of the film's equilibria with its two neighbouring solids.", "dft": "Plane-wave PAW DFT in our DFT code. Each adsorbed fragment and each step was calculated alone on a slab about 11 to 14 Å wide. Learned potentials proposed poses and paths, and rev-vdW-DF2 gave the structures and the adsorbates' harmonic vibrations. r²SCAN+rVV10, optB88-vdW and RPBE are single points on those. optB88-vdW is close kin to rev-vdW-DF2, so their agreement shows little. RPBE has no dispersion, and can leave a molecule unbound on those structures, which acts as a false barrier to its landing, so its kinetics means little for bulky precursors.", "network": "The steps were listed by rule: the loss of each ligand, the scissions of small fragments, chosen transfers of H and of ligands, and the ways to volatile products. A step outside that list may be faster. A metal complex or silane that any of our cycles doses is taken only in the pose in which it lands, even where a step makes it on the face. Some have a form that is lower by 0.2 to about 2 eV, so such a step can be far too slow. A larger ligand breaks down only by the one or two routes that a rough search with the learned potential PET-MAD found easiest, and takes H in one order. That choice matters: for one Ru precursor, adding other cycles' carbon fragments cut the growth 7 to 600 times, and the precursor's own deposition thousands of times.", "rates": "Harmonic transition-state theory, on the adsorbates' own modes less a saddle's lowest, with those under 50 cm⁻¹ raised to that, and ideal gases with their full entropy. There's no tunnelling, and equivalent paths count once. Diffusion and a molecule's landing in its adsorbed state are assumed to have no barrier. An atom joins or leaves a solid, with no barrier, as a bare adatom. On a flat face a lone one usually lies well above the solid, so the last ligand may leave more easily at a real step or island. A metal atom can also do so with one of the face's O, as at a kink, and in a further run with one halogen. Either can give etching, which may or may not be real. Where DFT's layers of a compound film's own elements, or of Al or Zn, gather into islands, atoms also pass straight between those and the solids, which can speed etching as well as growth, though a step's values are a lone adatom's. Other atoms first have to leave theirs.", "simulation": "Our own mean-field rate equations, with 15 sites a nm² and nothing fitted to measurements, ran from the clean face for up to 100 cycles. Residues can go on building up for thousands, so even a growth that isn't marked as still changing may later fall, or stop. By-products never return, one with a metal, Si or B but no C or H leaves no faster than its vapour pressure in that functional allows (where it isn't also a reactant, and the calculated solids and 100 Pa of O2 can make it up; RPBE's is often many powers of ten above the others', and can give false etching), and the face keeps its structure. In a cycle, residues stay on top and block the face, and a solid that their chemical potentials favour is only noted. The precursor was also run by itself, on the steps that all its cycles on this face share, and once more with its metal's carbides, nitrides, oxides and phosphides free to grow and one atomic layer of the film within reach. Any carbon of its own can also become graphite, with no barrier, in a third such run, and in no other. In those three its own O, and its N except on a nitride, are crowded as its other fragments are. No other solid has a surface of its own, so the model can miss the growth of an oxide that ends a real window. The cycles ended sooner only where they repeated exactly, or were very slow to integrate. Any others are marked as still changing if their deposit varied by over 5% plus 0.005 atoms a nm² in the last 30, unless they swing. A swing's mean can depend on the time steps. The metal and each calculated compound of the film's two elements can grow, with no barrier to nucleation or to mixing, though a bare metal atom reaches a compound only through its pure solid, and one atomic layer of the earlier film can react in each cycle, or in the whole of a reactant's run by itself. Many windows rest on that depth. Si or B that nothing takes up stays adsorbed, so its dose limits itself by assumption. Bare foreign adatoms that are under 1e-20 a site name no solid, unless the face also holds islands of them, or bare carbon chains.", "crowding": "A fragment's binding weakens as in DFT's layers of it, or of one with the same two or more atoms other than H, and steeply beyond the densest, which a small cell can make too sharp for a large ligand. Any other, and NH3, is raised by the layer's spreading pressure times its van der Waals footprint, and if it's volatile by at most its binding. Any attraction in DFT's layers is left out, unless single atoms gather into islands. A gas with a calculated vapour pressure counts as volatile above 1e-4 Pa, a sharp switch that can itself start or stop the growth. Only this cycle's own layers lend their curves, so another cycle on this face may crowd the same fragment differently. A molecule that may lie on top of the layer takes almost no room, so one that evaporates slowly can pile up past a layer. A metal complex's saddle is raised as its reactants are, and any other by the mean of its two sides. There are no hydrogen bonds between unlike species, so NH3 and H2O are hindered too much. In 5678 of our rev-vdW-DF2 calculations of a fragment or a saddle in a layer of another, made after this rule was chosen, the mean rise was 0.52 eV, and 0.80 eV by this rule, whose mean error was 0.50 eV (77% of the rises' mean size). 40% of those layers were of O, CO, Cl or F, and 75% on pure metals. A full layer can jam, since a step's products need their whole size in it, which can give a false lack of growth. Growth can be very sensitive to those sizes: making one residue 7% smaller cut one cycle's a hundredfold, and giving fragments that differ only in H their own sizes, in place of one, moved some onsets by over 200 K, in several functionals alike. The model also assumes that H crowds only H, that bare metal atoms crowd only each other, that a co-reactant's own O, N, halogen, Si, B, Al or Zn species crowd only each other (but for O beside a halide or oxide precursor), and that all the rest crowd each other. In DFT's layers those groups do crowd each other. The assumption stands in for a real layer's defects and for reactions on top of it, so the groups' amounts can add up to more than a real face holds. One further run has a single group. Where a layer was calculated in two cells, and its lone fragment binds more strongly in the wider one than in the narrower, that gain is left out, as is any smaller repulsion."}, "checks_against_measurements": ["This model missed our pass mark against published processes (70% of each outcome right, and temperatures within 50 K, better than guessing their median and 75% in order). So did an earlier version, whose cases guided its changes. It ran at its own doses, on flat faces, and is fitted to no case, but wasn't built blind to any. Growth counted, self-limited or not, at any temperature that the paper tried, unless one foreign solid stayed favoured. The figures are rev-vdW-DF2's. Its new cases are too few for a pass. Of 6 processes that grew the metal, it grew it in 3, but all of those are just old cases with one more dose. In 6 that grew an oxide or a nitride, it grew no metal, but nothing else either. For 7 precursors, its temperatures of decomposition were a mean 219 K from the published ones (42% of the absolute temperature; +162 K with its sign), or 120 K (23%; +40 K) if their carbon can become graphite, against 85 K for guessing their median. Many of the published ones are only upper bounds, and one is disputed. On the old cases, which are no test of the changes, it grew the metal in 19 of the 24 that did (RPBE in 4, and rev-vdW-DF2 in 2 if every adsorbate crowds every other), and wrongly in 3 of the 11 that didn't. It was off by 78 K (16%; +58 K) in 18 lowest reported temperatures of growth, against 47 K for guessing, and by 267 K (50%; +255 K) in 8 of decomposition, or 126 K (24%; +37 K) with graphite, against 86 K. Temperatures outside 50 to 650 °C count as those ends, and without graphite 9 of the 15 precursors didn't decompose below 650 °C. Most of the processes that grew the metal burn the ligands of Ru, Rh or Ir, and none confirms the model's growth from a chloride, or of a silicide or an aluminide.", "The model also missed our pass mark on published processes for Co, Cu, Ni, Pt, W and four nitrides, with no silicide or aluminide among them. They were listed beforehand, but the model was then changed after runs on closely related cycles, and a few weren't calculated. In rev-vdW-DF2 it grew the metal in 13 of 15 that did (7 if every adsorbate crowds every other, and 4 in RPBE), though two of those were only a Cu precursor's own decomposition. The count stayed at 13 until more of nitrogen's steps were added, which made it 14, but that came after these results had been seen, so the gain is no test. It grew the metal in just 2 of 12 more that had been set aside as poorer tests. It grew a conducting nitride in 2 of 10 that did, and only from 450 °C. Of 28 that gave an oxide, another nitride or nothing, it wrongly grew the conductor in 11 (4 with that crowding), and nothing in 14. With O₂ or O₃ as the only co-reactant, all 12 processes of Co, Cu, Ni and W really gave oxides, but it gave the metal in 7. It was off by a mean 122 K (23% of the absolute temperature; +89 K with its sign) in 11 lowest reported temperatures of growth, most of all on the nitrides, against 79 K for guessing their median. In 11 temperatures of decomposition, many only bounds and none on Cu or Ni, it was off by 264 K (51%; +264 K), or 135 K (26%; +84 K) with graphite, against 66 K. Those figures count as 650 °C the 2 that didn't grow below that, and the 7 that didn't decompose (1 with graphite).", "Against the tabulated enthalpies of 26 whole reactions of 12 precursors (halides, carbonyls and RuO₄), for each molecule of precursor, the mean absolute error was 1.57 eV (47% of the mean size) in rev-vdW-DF2, 1.59 (47%) in r²SCAN+rVV10, 1.94 (57%) in optB88-vdW and 1.76 (52%) in RPBE. Every one was too far uphill in every method, so the methods' spread doesn't show this error. VASP repeated three of them in all but RPBE, and was a further 0.05 to 0.36 eV uphill (2% to 13% of the error). In rev-vdW-DF2, 93 differences between them of over 0.3 eV (5.1 on average) were 15% off, and 95% had the right sign. So rev-vdW-DF2 missed our pass mark (0.5 eV and 15%). For 3 that burn two precursors' ligands, the mean absolute error was 5.53 eV (8.9% of the mean size) in rev-vdW-DF2, 4.46 (7.1%) in r²SCAN+rVV10, 5.67 (9.1%) in optB88-vdW and 4.88 (7.8%) in RPBE. So rev-vdW-DF2 missed our pass mark (the same).", "Against 15 barriers of small molecules on Ru, Rh, Ir and NiAl, derived from measurements (three are those of functionals that match molecular beams, one of them RPBE), the mean absolute error was 0.41 eV (46% of the mean size) in rev-vdW-DF2, 0.50 (55%) in r²SCAN+rVV10, 0.35 (39%) in optB88-vdW and 0.16 (18%) in RPBE. On average rev-vdW-DF2 put the 7 from the gas 0.56 eV (77%) too low, the 5 splittings on the surface 0.29 eV (31%) too low and the 3 recombinations 0.28 eV (22%) too high. In rev-vdW-DF2, 29 differences between them of over 0.2 eV (0.87 on average) were 58% off, and 86% had the right sign. So rev-vdW-DF2 missed our pass mark (0.2 eV and 25%, with differences under 50% off and 85% right in sign). RPBE met it. Trends between faces are barely tested. No measured case had a halogen, a precursor or a large ligand, or was on Mo or a silicide.", "Against 9 binding energies of H, O and small molecules on Ru, Rh and Ir, derived from measurements, the mean absolute error was 0.33 eV (29% of the mean size) in rev-vdW-DF2, 0.49 (43%) in r²SCAN+rVV10, 0.33 (29%) in optB88-vdW and 0.29 (25%) in RPBE. In rev-vdW-DF2, all of them were too strong. RPBE's error is mostly that of NH₃ and two alkanes, which it binds too weakly or not at all. In rev-vdW-DF2, 7 differences between them of over 0.2 eV (0.61 on average) were 25% off, and 100% had the right sign. So rev-vdW-DF2 missed our pass mark (0.2 eV and 25%, with differences under 50% off and 85% right in sign). Trends between faces are barely tested. No measured case had a halogen, a precursor or a large ligand, or was on Mo or a compound."], "this_network": {"fragments": 80, "steps": {"with a saddle": 106, "with no saddle on their lowest proposed path": 3, "with an estimated top": 4, "dropped, since a fragment of theirs falls apart by itself": 2, "left out for want of a value": 1}, "layers": 14, "left_out": ["SiCl* + H* → HCl* + Si*"]}, "how_steps_are_given": "Each functional's list is the reaction energy and the barrier (electronic, in eV), and log10 of the rate constant per second at 200, 300 and 400 °C. All are for the bare face, and count from reactants that lie apart, so crowding changes them. A rate is the constant times each reactant's coverage, and a landing's is for one site at its dose's pressure. The bonds and the prefactor are rev-vdW-DF2's, and the prefactor goes with the electronic barrier at 300 °C. The lists of fastest steps rank only scissions, chosen transfers and desorption, and not additions or most other reverse steps, which may be faster.", "cycle": {"simulation": "rev-vdW-DF2's at 400 °C", "outcome": "no growth of HfSi, with solid SiC favoured", "route": "A closed route for one unit of film, which doesn't run at any useful rate. It's pieced together from the commonest steps in any of that simulation's cycles, with a preference for taking up a co-reactant and for ordinary by-products.", "net": {"reaction": "HfCp2Cl2(g) + 11/3 SiH2Cl2(g) → HfSi(s) + 5/3 CpH(g) + 5/3 SiHCl3(g) + SiCl2(g) + 5/6 C2H4(g) + 7/3 HCl(g)", "electronic energy, and free energy at 200, 300 and 400 °C with each gas at 1 bar, in eV": {"rev-vdW-DF2": [5.01, 3.04, 2.63, 2.23], "r²SCAN+rVV10": [5.65, 3.68, 3.27, 2.87], "optB88-vdW": [5.37, 3.4, 2.99, 2.59], "RPBE": [4.39, 2.42, 2.01, 1.61]}, "agreement": "The functionals agree on the sign at 300 °C, where they differ by up to 1.26 eV, or 46% of its mean size."}, "doses": [{"dose": "HfCp2Cl2", "sum": "HfCp2Cl2(g) + 2 Si* → HfSi(s) + 5/3 CpH(g) + SiCl2(g) + 5/6 C2*", "steps": [{"step": "HfCp2Cl2(g) → HfCp2Cl2*", "rev-vdW-DF2": [-1.95, 0.0, 3.6, 3.6, 3.5], "r²SCAN+rVV10": [-2.09, 0.0, 3.6, 3.6, 3.5], "optB88-vdW": [-2.07, 0.0, 3.6, 3.6, 3.5], "RPBE": [-0.21, 0.0, 0.0, -0.2, -0.2]}, {"step": "HfCp2Cl2* → HfCp2Cl* + Cl*", "times": "2/3", "rev-vdW-DF2": [0.03, 0.09, 11.4, 11.5, 11.6], "r²SCAN+rVV10": [0.12, 0.12, 11.3, 11.5, 11.6], "optB88-vdW": [0.14, 0.14, 11.4, 11.5, 11.6], "RPBE": [0.38, 0.38, 10.0, 10.7, 11.1], "bonds_at_the_saddle": "Hf–Cl 3.26 Å", "log10_prefactor": 12.3}, {"step": "HfCp2Cl2* → Hf(cyclo[CCHCHCHCH])CpCl2* + H*", "times": "1/3", "rev-vdW-DF2": [-0.05, 0.74, 6.2, 7.3, 8.1], "r²SCAN+rVV10": [0.01, 0.78, 5.8, 7.0, 7.8], "optB88-vdW": [0.11, 0.83, 5.3, 6.6, 7.5], "RPBE": [0.36, 1.04, 3.0, 4.7, 5.8], "bonds_at_the_saddle": "C–H 1.52 Å", "log10_prefactor": 13.8}, {"step": "Hf(cyclo[CCHCHCHCH])CpCl2* → HfCpCl2* + cyclo[CCHCHCHCH]*", "times": "1/3", "note": "Its lowest proposed path had no saddle. Any further barrier is the height of a pose on that path over the lowest one.", "rev-vdW-DF2": [-0.79, 0.62, 7.1, 8.3, 9.2], "r²SCAN+rVV10": [-0.82, 0.63, 7.0, 8.2, 9.1], "optB88-vdW": [-0.76, 0.55, 7.9, 9.0, 9.7], "RPBE": [-0.77, 0.71, 6.2, 7.6, 8.5], "log10_prefactor": 13.8}, {"step": "HfCp2Cl* → HfCpCl* + (Cp)*", "times": "2/3", "rev-vdW-DF2": [-0.48, 0.35, 9.1, 9.8, 10.3], "r²SCAN+rVV10": [-0.42, 0.37, 9.0, 9.7, 10.2], "optB88-vdW": [-0.46, 0.32, 9.4, 10.1, 10.5], "RPBE": [-0.75, 0.21, 10.6, 11.0, 11.3], "bonds_at_the_saddle": "Hf–C 2.85 Å", "log10_prefactor": 12.9}, {"step": "HfCpCl2* → HfCpCl* + Cl*", "times": "1/3", "rev-vdW-DF2": [0.42, 0.61, 6.3, 7.4, 8.2], "r²SCAN+rVV10": [0.49, 0.71, 5.2, 6.5, 7.4], "optB88-vdW": [0.45, 0.66, 5.8, 7.0, 7.8], "RPBE": [0.38, 0.76, 4.7, 6.0, 7.0], "bonds_at_the_saddle": "Hf–Cl 3.57 Å", "log10_prefactor": 12.7}, {"step": "HfCpCl* → Hf(Cp)* + Cl*", "rev-vdW-DF2": [0.94, 1.25, 0.0, 2.3, 4.0], "r²SCAN+rVV10": [1.08, 1.39, -1.5, 1.1, 2.9], "optB88-vdW": [0.91, 1.23, 0.3, 2.5, 4.2], "RPBE": [0.8, 1.1, 1.5, 3.6, 5.1], "bonds_at_the_saddle": "Hf–Cl 3.47 Å", "log10_prefactor": 13.3}, {"step": "Hf(Cp)* → Hf* + (Cp)*", "rev-vdW-DF2": [1.49, 2.06, -8.5, -4.7, -2.0], "r²SCAN+rVV10": [1.83, 2.36, -11.7, -7.4, -4.3], "optB88-vdW": [1.45, 1.99, -7.7, -4.1, -1.5], "RPBE": [1.68, 2.19, -9.9, -5.8, -3.0], "bonds_at_the_saddle": "Hf–C 3.37 Å", "log10_prefactor": 13.4}, {"step": "cyclo[CCHCHCHCH]* → CHCHCHCHC*", "times": "1/3", "rev-vdW-DF2": [0.33, 1.84, -5.3, -2.0, 0.4], "r²SCAN+rVV10": [0.29, 1.92, -6.0, -2.6, -0.2], "optB88-vdW": [0.33, 1.85, -5.3, -2.0, 0.3], "RPBE": [0.52, 1.93, -6.1, -2.7, -0.3], "bonds_at_the_saddle": "C–C 2.06 Å", "log10_prefactor": 14.2}, {"step": "CHCHCHCHC* → CHCHCHC* + CH*", "times": "1/3", "rev-vdW-DF2": [0.11, 1.11, 1.9, 3.9, 5.2], "r²SCAN+rVV10": [0.07, 1.13, 1.7, 3.7, 5.1], "optB88-vdW": [0.1, 1.11, 1.8, 3.8, 5.2], "RPBE": [0.13, 1.18, 1.1, 3.2, 4.7], "bonds_at_the_saddle": "C–C 2.24 Å", "log10_prefactor": 13.6}, {"step": "CHCHCHC* → CHCHC* + CH*", "times": "1/3", "rev-vdW-DF2": [0.25, 1.31, -0.2, 2.1, 3.7], "r²SCAN+rVV10": [0.22, 1.42, -1.5, 1.1, 2.9], "optB88-vdW": [0.21, 1.28, 0.1, 2.4, 4.0], "RPBE": [0.33, 1.44, -1.6, 0.9, 2.8], "bonds_at_the_saddle": "C–C 2.10 Å", "log10_prefactor": 13.6}, {"step": "CHCHC* → CHC* + CH*", "times": "1/3", "rev-vdW-DF2": [0.7, 1.68, -3.4, -0.3, 1.8], "r²SCAN+rVV10": [0.64, 1.76, -4.2, -1.1, 1.2], "optB88-vdW": [0.69, 1.66, -3.2, -0.2, 1.9], "RPBE": [0.67, 1.62, -2.7, 0.2, 2.2], "bonds_at_the_saddle": "C–C 2.09 Å", "log10_prefactor": 14.4}, {"step": "CHC* → C2* + H*", "times": "1/3", "rev-vdW-DF2": [0.2, 1.01, 3.7, 5.4, 6.6], "r²SCAN+rVV10": [0.22, 1.11, 2.7, 4.5, 5.9], "optB88-vdW": [0.2, 1.0, 3.8, 5.5, 6.7], "RPBE": [0.35, 1.17, 2.1, 4.0, 5.4], "bonds_at_the_saddle": "C–H 1.87 Å", "log10_prefactor": 14.3}, {"step": "CH* → C* + H*", "rev-vdW-DF2": [0.78, 1.69, -3.8, -0.9, 1.2], "r²SCAN+rVV10": [0.95, 1.84, -5.4, -2.1, 0.1], "optB88-vdW": [0.75, 1.73, -4.2, -1.2, 0.9], "RPBE": [1.01, 1.78, -4.7, -1.6, 0.6], "bonds_at_the_saddle": "C–H 1.79 Å", "log10_prefactor": 14.0}, {"step": "(Cp)* + H* → CpH*", "times": "5/3", "rev-vdW-DF2": [0.66, 1.05, 1.0, 3.0, 4.5], "r²SCAN+rVV10": [0.66, 1.11, 0.4, 2.6, 4.1], "optB88-vdW": [0.71, 1.07, 0.8, 2.9, 4.3], "RPBE": [0.77, 1.0, 1.6, 3.5, 4.9], "bonds_at_the_saddle": "C–H 1.13 Å", "log10_prefactor": 12.3}, {"step": "CpH* → CpH(g)", "times": "5/3", "rev-vdW-DF2": [1.17, 1.17, 5.9, 7.9, 9.4], "r²SCAN+rVV10": [1.24, 1.24, 5.1, 7.3, 8.8], "optB88-vdW": [1.12, 1.12, 6.3, 8.3, 9.7], "RPBE": [-0.08, 0.0, 13.0, 13.1, 13.1], "log10_prefactor": 18.2}, {"step": "Cl* + Si* → SiCl*", "rev-vdW-DF2": [0.46, 0.61, 5.9, 7.1, 7.8], "r²SCAN+rVV10": [0.58, 0.75, 4.4, 5.8, 6.8], "optB88-vdW": [0.44, 0.62, 5.8, 6.9, 7.7], "RPBE": [0.55, 0.74, 4.5, 5.9, 6.8], "bonds_at_the_saddle": "Si–Cl 2.59 Å", "log10_prefactor": 12.4}, {"step": "SiCl* + Cl* → SiCl2*", "rev-vdW-DF2": [0.29, 0.39, 8.6, 9.3, 9.8], "r²SCAN+rVV10": [0.3, 0.48, 7.7, 8.5, 9.2], "optB88-vdW": [0.36, 0.42, 8.2, 9.0, 9.5], "RPBE": [0.42, 0.53, 7.1, 8.1, 8.8], "bonds_at_the_saddle": "Si–Cl 2.88 Å", "log10_prefactor": 12.7}, {"step": "SiCl2* → SiCl2(g)", "rev-vdW-DF2": [2.66, 2.66, -10.6, -5.8, -2.5], "r²SCAN+rVV10": [2.86, 2.86, -12.6, -7.5, -4.0], "optB88-vdW": [2.62, 2.62, -10.1, -5.4, -2.2], "RPBE": [1.68, 1.68, -0.1, 2.8, 4.8], "log10_prefactor": 17.6}, {"step": "2 C* → C2*", "times": "1/2", "rev-vdW-DF2": [-0.84, 0.83, 4.7, 6.2, 7.3], "r²SCAN+rVV10": [-1.08, 0.84, 4.5, 6.1, 7.2], "optB88-vdW": [-0.7, 0.85, 4.5, 6.1, 7.1], "RPBE": [-1.08, 0.67, 6.4, 7.6, 8.4], "bonds_at_the_saddle": "C–C 2.42 Å", "log10_prefactor": 13.5}, {"step": "Hf* → Hf(s)", "reaction_energy_eV": {"rev-vdW-DF2": -1.46, "r²SCAN+rVV10": -1.71, "optB88-vdW": -1.49, "RPBE": -1.51}}, {"step": "Hf(s) + Si* → HfSi(s)", "reaction_energy_eV": {"rev-vdW-DF2": -1.74, "r²SCAN+rVV10": -1.95, "optB88-vdW": -1.7, "RPBE": -1.73}}]}, {"dose": "SiH2Cl2", "sum": "11/3 SiH2Cl2(g) + 5/6 C2* → 5/3 SiHCl3(g) + 5/6 C2H4(g) + 7/3 HCl(g) + 2 Si*", "steps": [{"step": "SiH2Cl2(g) → SiH2Cl2*", "times": "11/3", "rev-vdW-DF2": [-1.74, 0.0, 4.9, 4.9, 4.8], "r²SCAN+rVV10": [-1.76, 0.0, 4.9, 4.9, 4.8], "optB88-vdW": [-1.7, 0.0, 4.9, 4.9, 4.8], "RPBE": [-0.65, 0.0, 4.9, 4.9, 4.8]}, {"step": "SiH2Cl2* → SiH2Cl* + Cl*, with no saddle by assumption", "times": "11/3", "note": "Many starts of SiH2Cl2* fell apart as they relaxed on the learned potential PET-MAD, so the simulation lets it split and rejoin with no saddle, beside any path that has one. DFT didn't test that.", "reaction_energy_eV": {"rev-vdW-DF2": -0.52, "r²SCAN+rVV10": -0.52, "optB88-vdW": -0.59, "RPBE": -0.63}}, {"step": "SiH2Cl* → SiHCl* + H*", "times": "11/3", "rev-vdW-DF2": [0.04, 0.31, 10.2, 10.8, 11.1], "r²SCAN+rVV10": [0.04, 0.3, 10.4, 10.9, 11.2], "optB88-vdW": [0.07, 0.37, 9.6, 10.2, 10.7], "RPBE": [0.07, 0.32, 10.2, 10.7, 11.1], "bonds_at_the_saddle": "Si–H 2.02 Å", "log10_prefactor": 13.5}, {"step": "SiHCl* → SiH* + Cl*", "times": "2", "rev-vdW-DF2": [-0.16, 0.04, 12.3, 12.3, 12.4], "r²SCAN+rVV10": [-0.12, 0.13, 11.3, 11.5, 11.7], "optB88-vdW": [-0.21, 0.07, 12.0, 12.1, 12.2], "RPBE": [-0.19, 0.16, 11.1, 11.4, 11.5], "bonds_at_the_saddle": "Si–Cl 2.74 Å", "log10_prefactor": 12.7}, {"step": "SiHCl* → SiCl* + H*", "times": "5/3", "rev-vdW-DF2": [0.19, 0.45, 9.0, 9.8, 10.3], "r²SCAN+rVV10": [0.3, 0.59, 7.6, 8.6, 9.3], "optB88-vdW": [0.22, 0.48, 8.7, 9.5, 10.0], "RPBE": [0.3, 0.53, 8.2, 9.0, 9.7], "bonds_at_the_saddle": "Si–H 2.13 Å", "log10_prefactor": 13.7}, {"step": "SiCl* + Cl* → SiCl2*", "times": "5/3", "values": "as above"}, {"step": "SiCl2* + Cl* → SiCl3*", "times": "5/3", "rev-vdW-DF2": [0.35, 0.43, 7.8, 8.6, 9.2], "r²SCAN+rVV10": [0.3, 0.42, 7.9, 8.7, 9.2], "optB88-vdW": [0.35, 0.42, 7.9, 8.7, 9.2], "RPBE": [0.27, 0.33, 8.8, 9.4, 9.9], "bonds_at_the_saddle": "Si–Cl 2.87 Å", "log10_prefactor": 12.4}, {"step": "SiH* → Si* + H*", "times": "2", "rev-vdW-DF2": [-0.11, 0.29, 10.8, 11.2, 11.5], "r²SCAN+rVV10": [-0.16, 0.29, 10.7, 11.1, 11.5], "optB88-vdW": [-0.02, 0.39, 9.7, 10.3, 10.8], "RPBE": [-0.07, 0.35, 10.1, 10.7, 11.1], "bonds_at_the_saddle": "Si–H 1.92 Å", "log10_prefactor": 13.7}, {"step": "SiCl3* + H* → SiHCl3*", "times": "5/3", "rev-vdW-DF2": [0.38, 0.38, 8.3, 9.0, 9.5], "r²SCAN+rVV10": [0.31, 0.33, 8.8, 9.4, 9.8], "optB88-vdW": [0.41, 0.42, 7.9, 8.6, 9.2], "RPBE": [0.37, 0.38, 8.4, 9.0, 9.5], "bonds_at_the_saddle": "Si–H 1.78 Å", "log10_prefactor": 12.3}, {"step": "SiHCl3* → SiHCl3(g)", "times": "5/3", "rev-vdW-DF2": [1.71, 1.71, -1.2, 1.9, 4.0], "r²SCAN+rVV10": [1.72, 1.72, -1.2, 1.8, 4.0], "optB88-vdW": [1.68, 1.68, -0.9, 2.1, 4.2], "RPBE": [0.52, 0.52, 11.5, 12.4, 12.9], "log10_prefactor": 16.9}, {"step": "C2* + H* → CHC*", "times": "5/6", "rev-vdW-DF2": [-0.2, 0.82, 4.8, 6.3, 7.4], "r²SCAN+rVV10": [-0.22, 0.89, 4.1, 5.7, 6.9], "optB88-vdW": [-0.2, 0.8, 5.0, 6.5, 7.5], "RPBE": [-0.35, 0.82, 4.8, 6.3, 7.4], "bonds_at_the_saddle": "C–H 1.87 Å", "log10_prefactor": 13.5}, {"step": "CHC* + H* → CH2C*", "times": "5/6", "rev-vdW-DF2": [-0.57, 0.47, 8.1, 9.0, 9.6], "r²SCAN+rVV10": [-0.55, 0.57, 7.1, 8.2, 8.9], "optB88-vdW": [-0.65, 0.48, 8.1, 9.0, 9.6], "RPBE": [-0.74, 0.47, 8.2, 9.1, 9.7], "bonds_at_the_saddle": "C–H 1.67 Å", "log10_prefactor": 13.2}, {"step": "CH2C* + H* → CH2CH*", "times": "5/6", "rev-vdW-DF2": [-0.22, 0.62, 6.6, 7.7, 8.5], "r²SCAN+rVV10": [-0.26, 0.67, 6.1, 7.3, 8.2], "optB88-vdW": [-0.21, 0.65, 6.3, 7.5, 8.4], "RPBE": [-0.28, 0.61, 6.7, 7.8, 8.6], "bonds_at_the_saddle": "C–H 1.73 Å", "log10_prefactor": 13.2}, {"step": "CH2CH* + H* → C2H4*", "times": "5/6", "rev-vdW-DF2": [0.14, 0.88, 4.1, 5.8, 6.9], "r²SCAN+rVV10": [0.18, 0.95, 3.4, 5.1, 6.4], "optB88-vdW": [0.04, 0.87, 4.2, 5.8, 7.0], "RPBE": [-0.18, 0.83, 4.6, 6.2, 7.3], "bonds_at_the_saddle": "C–H 1.66 Å", "log10_prefactor": 13.5}, {"step": "C2H4* → C2H4(g)", "times": "5/6", "rev-vdW-DF2": [0.83, 0.83, 7.2, 8.6, 9.5], "r²SCAN+rVV10": [0.89, 0.89, 6.6, 8.1, 9.1], "optB88-vdW": [0.85, 0.85, 7.0, 8.4, 9.3], "RPBE": [0.27, 0.27, 13.0, 13.1, 13.1], "log10_prefactor": 15.9}, {"step": "Cl* + H* → HCl(g)", "times": "7/3", "note": "No minimum was found for HCl*, whose pieces stand for it.", "rev-vdW-DF2": [1.99, 1.99, -5.9, -2.2, 0.3], "r²SCAN+rVV10": [2.1, 2.1, -7.0, -3.1, -0.4], "optB88-vdW": [2.07, 2.07, -6.7, -2.9, -0.2], "RPBE": [1.53, 1.53, -0.9, 1.9, 3.8], "log10_prefactor": 15.3}]}]}, "competing_reactions": {"fastest_steps_of_each_reactant_and_ligand": {"HfCp2Cl2*": [{"step": "HfCp2Cl2* → HfCp2Cl* + Cl*", "values": "as above"}, {"step": "HfCp2Cl2* → Hf(cyclo[CCHCHCHCH])CpCl2* + H*", "values": "as above"}, {"step": "HfCp2Cl2* + Si* → HfCp2Cl* + SiCl*", "note": "Its top isn't a converged saddle, but is held where a learned potential's was.", "rev-vdW-DF2": [0.49, 0.59, 6.0, 7.1, 7.8], "r²SCAN+rVV10": [0.71, 0.77, 4.1, 5.5, 6.5], "optB88-vdW": [0.58, 0.62, 5.7, 6.8, 7.6], "RPBE": [0.93, 0.93, 3.6, 5.2, 6.2], "log10_prefactor": 12.2}, {"step": "HfCp2Cl2* → HfCp2Cl2(g)", "rev-vdW-DF2": [1.95, 1.95, -2.0, 1.5, 3.8], "r²SCAN+rVV10": [2.09, 2.09, -3.5, 0.2, 2.8], "optB88-vdW": [2.07, 2.07, -3.2, 0.4, 3.0], "RPBE": [0.21, 0.21, 13.0, 13.1, 13.1], "log10_prefactor": 18.6}], "SiH2Cl2*": [{"step": "SiH2Cl2* → SiH2Cl* + Cl*, with no saddle by assumption", "values": "as above"}, {"step": "SiH2Cl2* → SiHCl2* + H*", "rev-vdW-DF2": [-0.18, 0.2, 11.5, 11.8, 12.0], "r²SCAN+rVV10": [-0.14, 0.21, 11.4, 11.7, 11.9], "optB88-vdW": [-0.2, 0.22, 11.3, 11.6, 11.9], "RPBE": [-0.15, 0.23, 11.2, 11.6, 11.8], "bonds_at_the_saddle": "Si–H 1.95 Å", "log10_prefactor": 13.6}, {"step": "SiH2Cl2* → SiH2Cl* + Cl*", "rev-vdW-DF2": [-0.52, 0.19, 10.7, 11.0, 11.2], "r²SCAN+rVV10": [-0.52, 0.16, 11.0, 11.3, 11.5], "optB88-vdW": [-0.59, 0.23, 10.3, 10.7, 10.9], "RPBE": [-0.63, 0.09, 11.8, 11.9, 12.0], "bonds_at_the_saddle": "Cl–Si 2.64 Å", "log10_prefactor": 12.7}, {"step": "SiH2Cl2* → SiH2Cl2(g)", "rev-vdW-DF2": [1.74, 1.74, -1.2, 1.9, 4.0], "r²SCAN+rVV10": [1.76, 1.76, -1.4, 1.7, 3.9], "optB88-vdW": [1.7, 1.7, -0.8, 2.2, 4.3], "RPBE": [0.65, 0.65, 10.4, 11.5, 12.2], "log10_prefactor": 17.2}], "(Cp)*": [{"step": "(Cp)* → cyclo[CCHCHCHCH]* + H*", "rev-vdW-DF2": [0.02, 1.38, -0.3, 1.9, 3.5], "r²SCAN+rVV10": [-0.01, 1.49, -1.5, 0.9, 2.7], "optB88-vdW": [0.13, 1.5, -1.7, 0.8, 2.6], "RPBE": [0.35, 1.67, -3.5, -0.7, 1.3], "bonds_at_the_saddle": "C–H 1.59 Å", "log10_prefactor": 14.0}]}, "the_precursor_alone": {"about": "One dose and purge of the precursor on the clean face at 400 °C, in rev-vdW-DF2's simulation.", "gases_given_off_less_taken_up_per_nm2": {"H2(g)": 2.3, "HfCp2Cl2(g)": -1.8, "HfCl4(g)": 0.89, "C2H2(g)": 0.049}, "left_on_each_nm2": {"CHCHCHC*": 1.3, "CHCHC*": 0.99, "Hf(cyclo[CCHCHCHCH])*": 0.55, "C2*": 0.46, "cyclo[CCHCHCHCH]*": 0.45, "Hf(cyclo[CCHCHCHCH])(Cp)*": 0.34}, "one_of_its_routes": "HfCp2Cl2(g) → 1/2 Hf(cyclo[CCHCHCHCH])(Cp)* + 1/2 HfCl4(g) + cyclo[CCHCHCHCH]* + 3/4 H2(g)", "steps": [{"step": "HfCp2Cl2(g) → HfCp2Cl2*", "values": "as above"}, {"step": "HfCp2Cl2* → Hf(cyclo[CCHCHCHCH])CpCl2* + H*", "values": "as above"}, {"step": "Hf(cyclo[CCHCHCHCH])CpCl2* → HfCpCl2* + cyclo[CCHCHCHCH]*", "values": "as above"}, {"step": "HfCpCl2* → HfCpCl* + Cl*", "times": "1/2", "values": "as above"}, {"step": "HfCpCl2* → HfCl2* + (Cp)*", "times": "1/2", "note": "Its top is the highest of several saddles.", "rev-vdW-DF2": [0.82, 1.42, -1.4, 1.1, 3.0], "r²SCAN+rVV10": [1.03, 1.61, -3.4, -0.5, 1.6], "optB88-vdW": [0.84, 1.39, -1.0, 1.5, 3.2], "RPBE": [0.93, 1.54, -2.7, 0.1, 2.1], "bonds_at_the_saddle": "Hf–C 3.26 Å", "log10_prefactor": 13.7}, {"step": "HfCpCl* → Hf(Cp)* + Cl*", "times": "1/2", "values": "as above"}, {"step": "(Cp)* → cyclo[CCHCHCHCH]* + H*", "times": "1/2", "values": "as above"}, {"step": "Hf(Cp)* + cyclo[CCHCHCHCH]* → Hf(cyclo[CCHCHCHCH])(Cp)*", "times": "1/2", "rev-vdW-DF2": [-0.3, 0.64, 6.2, 7.3, 8.1], "r²SCAN+rVV10": [-0.43, 0.62, 6.3, 7.4, 8.2], "optB88-vdW": [-0.29, 0.62, 6.3, 7.4, 8.2], "RPBE": [-0.13, 0.64, 6.1, 7.2, 8.1], "bonds_at_the_saddle": "Hf–C 2.87 Å", "log10_prefactor": 12.9}, {"step": "HfCl2* + Cl* → HfCl3*", "times": "1/2", "rev-vdW-DF2": [-0.56, 0.25, 9.6, 10.0, 10.4], "r²SCAN+rVV10": [-0.69, 0.26, 9.5, 9.9, 10.3], "optB88-vdW": [-0.57, 0.29, 9.2, 9.7, 10.1], "RPBE": [-0.62, 0.44, 7.6, 8.4, 9.0], "bonds_at_the_saddle": "Hf–Cl 3.42 Å", "log10_prefactor": 12.2}, {"step": "HfCl3* + Cl* → HfCl4*", "times": "1/2", "rev-vdW-DF2": [-0.08, 0.32, 8.3, 8.9, 9.3], "r²SCAN+rVV10": [-0.07, 0.35, 7.9, 8.5, 9.0], "optB88-vdW": [-0.05, 0.33, 8.2, 8.8, 9.2], "RPBE": [0.21, 0.66, 4.7, 5.9, 6.7], "bonds_at_the_saddle": "Hf–Cl 3.12 Å", "log10_prefactor": 11.6}, {"step": "HfCl4* → HfCl4(g)", "times": "1/2", "rev-vdW-DF2": [2.69, 2.69, -10.3, -5.5, -2.2], "r²SCAN+rVV10": [2.87, 2.87, -12.2, -7.1, -3.5], "optB88-vdW": [2.71, 2.71, -10.5, -5.6, -2.3], "RPBE": [1.09, 1.09, 6.8, 8.6, 9.8], "log10_prefactor": 18.2}, {"step": "2 H* → H2*", "times": "3/4", "rev-vdW-DF2": [0.09, 0.67, 6.5, 7.7, 8.6], "r²SCAN+rVV10": [0.1, 0.71, 6.1, 7.4, 8.3], "optB88-vdW": [0.05, 0.66, 6.6, 7.8, 8.6], "RPBE": [-0.03, 0.62, 7.1, 8.2, 9.0], "bonds_at_the_saddle": "H–H 1.29 Å", "log10_prefactor": 13.6}, {"step": "H2* → H2(g)", "times": "3/4", "rev-vdW-DF2": [0.38, 0.38, 11.0, 11.6, 11.9], "r²SCAN+rVV10": [0.44, 0.44, 10.4, 11.1, 11.5], "optB88-vdW": [0.37, 0.37, 11.2, 11.7, 12.1], "RPBE": [0.18, 0.18, 13.0, 13.1, 13.1], "log10_prefactor": 14.9}]}, "by_thermodynamics": {"about": "Each reactant's most favourable overall reaction by itself or with the film, whatever its rate, among the calculated solids and this network's gases, by rev-vdW-DF2's free energy at 300 °C.", "HfCp2Cl2": {"reaction": "19 HfSi(s) + HfCp2Cl2(g) → 19/2 HfSi2(s) + 10 HfC(s) + 1/2 HfCl4(g) + 5 H2(g)", "electronic energy, and free energy at 200, 300 and 400 °C with each gas at 1 bar, in eV": {"rev-vdW-DF2": [-5.4, -9.36, -9.87, -10.42], "r²SCAN+rVV10": [-4.81, -8.77, -9.28, -9.82], "optB88-vdW": [-6.1, -10.06, -10.57, -11.12], "RPBE": [-1.61, -5.57, -6.08, -6.63]}, "agreement": "The functionals agree on the sign at 300 °C, where they differ by up to 4.49 eV, or 50% of its mean size."}, "SiH2Cl2": {"reaction": "2 HfSi(s) + SiH2Cl2(g) → 3/2 HfSi2(s) + 1/2 HfCl4(g) + H2(g)", "electronic energy, and free energy at 200, 300 and 400 °C with each gas at 1 bar, in eV": {"rev-vdW-DF2": [-0.73, -1.0, -1.05, -1.1], "r²SCAN+rVV10": [-0.57, -0.84, -0.89, -0.94], "optB88-vdW": [-0.7, -0.97, -1.02, -1.07], "RPBE": [-0.59, -0.87, -0.92, -0.97]}, "agreement": "The functionals agree on the sign at 300 °C, where they differ by up to 0.16 eV, or 16% of its mean size."}}, "decomposition_in_the_gas": {"method": "Single points in Gaussian bases in our DFT code, on PBE0-D3(BJ) structures, for the single steps that a search with the learned potential OrbMol-v2 found likeliest. Saddles have transition-state theory's rates, and bonds that break without one a ceiling, from rejoining at every collision. The rates are for 10 Pa of the vapour in 100 Pa of N2, and are forward ones alone, so less is lost where the products rejoin. Surfaces, chains and routes of several steps aren't counted, and can be far faster. Against 5 measured rates of silanes' and aluminium alkyls' eliminations at high pressure, the rates were off by a mean factor of 18.1 in ωB97M-V, 19.8 in PBE0-D3(BJ) and 86.0 in r²SCAN-D4. As free-energy barriers, in ωB97M-V, 8 differences between them of over 0.2 eV (0.68 on average) were 29% off, and 100% had the right sign. So ωB97M-V missed our pass mark (tenfold, with differences under 50% off and 85% right in sign). No transition metal's rate was checked, nor the slowing at low pressure. These rates aren't in the simulation.", "HfCp2Cl2": {"fastest_at_400_°C": "HfCp2Cl2 → HfCpCl2 + Cp", "log10 of a ceiling on the calculated channels' forward rate per second at 200, 300 and 400 °C": {"ωB97M-V": [-21.7, -14.3, -9.2], "PBE0-D3(BJ)": [-20.1, -13.1, -8.1], "r²SCAN-D4": [-18.5, -11.7, -6.9], "ωB97M(2)": [-23.4, -15.8, -10.4]}}, "SiH2Cl2": {"fastest_at_400_°C": "SiH2Cl2 → SiHCl + HCl", "log10 of the calculated channels' forward rate per second at 200, 300 and 400 °C": {"ωB97M-V": [-18.9, -13.3, -9.4], "PBE0-D3(BJ)": [-17.4, -12.1, -8.4], "r²SCAN-D4": [-18.2, -12.7, -8.9], "ωB97M(2)": [-19.7, -14.0, -10.0], "CCSD(T)": [-19.3, -13.6, -9.7]}}}}, "simulated_growth": {"about": "Simulated every 25 °C. Growth is the metal's atoms a nm² in the last cycle, and counts from 0.15. It's unlimited, as in chemical vapour deposition, if it's over 30 or if a dose of the precursor by itself still deposits over a quarter as much after 200 to 1,900 s of it, on the shared steps, which lack any traps or routes that this cycle's add. That deposit may then still be changing, by tenfold or more. What one reactant deposits otherwise is named at about that share, and etching is a net loss of the metal. Such rates assume an endless supply of gas. Self-limited growth needn't be saturated, since the cycle may clear the residues that stop a reactant by itself. A window is where growth is self-limited, the metal's share of the deposit is within 9 at.% of the film's, the precursor doesn't go on depositing with its residues, and no foreign solid is named. One is named only if it's favoured at the end of every dose (in unlimited growth, of the precursor's), among the elements and the incomplete set of compounds, nearly all binary, that were calculated. The face also has to hold over one atom a nm² of each of its foreign elements, even if only in whole ligands, so a solid may be favoured within a window too. Of several, the one that gains most for each of its atoms is named, though another may be more stable. All four functionals put every checked deposition from a halide, a carbonyl or RuO4 too far uphill, by about half of its enthalpy's mean size, so a lack of growth, or etching, may be false even where they agree.", "doubt": "The precursor's carbon has no sink in the model's main runs, so any that stays shuts the face, and limits the growth by assumption. A lack of deposition by the precursor alone, or a window's upper end, is therefore no sign that it's stable. In the other limit, if its carbon can also become graphite with no barrier, which may be too easy, the precursor alone first goes on depositing at 575 °C in rev-vdW-DF2. Only bare C atoms and chains become graphite, so any other fragments can jam the face, and delay that by over 100 K.", "rev-vdW-DF2": {"outcomes": {"50 to 75 °C": "no growth of HfSi", "100 to 650 °C": "no growth of HfSi, with solid SiC favoured"}, "°C": [100, 150, 200, 250, 300, 350, 400], "Hf in a cycle": [0, 0, 0, 0, 0, 0, 0], "Si in a cycle": [0, 0, 0, 0, 0, 0, 0], "Hf from the precursor alone, with no sink for its carbon": [0, 0, 0, 0, 0, 0, 0], "Hf from the precursor alone, if its residues can form solids, and its carbon graphite, with no barrier": [0, 0, 0, 0, 0, 0, 0], "C left in broken ligands by its first dose": [2.1, 7.1, 7.1, 7.3, 8.3, 13, 16], "at_400_°C_where_the_cycles_give_no_growth": {"left_on_each_nm2": {"Si*": 16, "C2*": 6.5, "CHCHC*": 0.082}}}, "r²SCAN+rVV10": {"outcomes": {"50 to 75 °C": "no growth of HfSi", "100 to 650 °C": "no growth of HfSi, with solid SiC favoured"}, "°C": [100, 150, 200, 250, 300, 350, 400], "Hf in a cycle": [0, 0, 0, 0, 0, 0, 0], "Si in a cycle": [0, 0, 0, 0, 0, 0, 0], "Hf from the precursor alone, with no sink for its carbon": [0, 0, 0, 0, 0, 0, 0], "Hf from the precursor alone, if its residues can form solids, and its carbon graphite, with no barrier": [0, 0, 0, 0, 0, 0, 0], "C left in broken ligands by its first dose": [2.5, 6.3, 7.1, 7.1, 7.2, 7.6, 11], "at_400_°C_where_the_cycles_give_no_growth": {"left_on_each_nm2": {"Si*": 16, "C2*": 5.9, "CHCHC*": 0.7, "CHCHCHC*": 0.16}}}, "optB88-vdW": {"outcomes": {"50 to 75 °C": "no growth of HfSi", "100 to 150 °C": "no growth of HfSi, with solid SiC favoured", "175 to 225 °C": "no growth of HfSi", "250 to 650 °C": "no growth of HfSi, with solid SiC favoured"}, "°C": [100, 150, 200, 250, 300, 350, 400], "Hf in a cycle": [0, 0, 0, 0, 0, 0, 0], "Si in a cycle": [0, 0, 0, 0, 0, 0, 0], "Hf from the precursor alone, with no sink for its carbon": [0, 0, 0, 0, 0, 0, 0], "Hf from the precursor alone, if its residues can form solids, and its carbon graphite, with no barrier": [0, 0, 0, 0, 0, 0, 0], "C left in broken ligands by its first dose": [4.0, 7.1, 7.1, 7.2, 7.3, 8.8, 14], "at_400_°C_where_the_cycles_give_no_growth": {"left_on_each_nm2": {"Si*": 17, "C2*": 6.5, "C*": 0.055}, "most_limiting_step": "None was found within a few cycles, but making CHC* + H* → C2H2* ten times faster both ways helps later. Over the last 20 of 200 more cycles the mean growth is 6.4e-07 with that haste, and 1.1e-08 without. No other step was followed so long."}}, "RPBE": {"outcomes": {"50 to 375 °C": "no growth of HfSi", "400 to 650 °C": "no growth of HfSi, with solid SiC favoured"}, "°C": [100, 150, 200, 250, 300, 350, 400], "Hf in a cycle": [0, 0, 0, 0, 0, 0, 0], "Si in a cycle": [0, 0, 0, 0, 0, 0, 0], "Hf from the precursor alone, with no sink for its carbon": [0, 0, 0, 0, 0, 0, 0], "Hf from the precursor alone, if its residues can form solids, and its carbon graphite, with no barrier": [0, 0, 0, 0, 0, 0, 0.024], "still_changing_in_the_last_cycle": "400 and 450 °C", "C left in broken ligands by its first dose": [0, 0, 0, 0.011, 0.073, 0.31, 0.73], "at_400_°C_where_the_cycles_give_no_growth": {"left_on_each_nm2": {"Si*": 15, "C2*": 1.3, "Hf(cyclo[CCHCHCHCH])*": 0.062}, "most_limiting_step": "The face is still slowly filling with C, of which the doses remove less than they bring."}}, "rev-vdW-DF2, if every adsorbate crowds every other": {"50 to 275 °C": "no growth of HfSi", "300 to 350 °C": "no growth of HfSi, with solid C favoured", "375 to 450 °C": "no growth of HfSi", "475 to 500 °C": "no growth of HfSi, with solid SiC favoured", "525 to 650 °C": "no growth of HfSi"}, "rev-vdW-DF2, if a metal atom can join or leave the film with one halogen, as at a kink": {"50 to 75 °C": "no growth of HfSi", "100 to 650 °C": "no growth of HfSi, with solid SiC favoured"}}, "one_simulated_cycle": {"about": "Cycle 100 of rev-vdW-DF2's simulation at 400 °C, on each nm². Only the largest amounts are given.", "doses": [{"dose": "HfCp2Cl2", "gases_given_off_less_taken_up": {}, "left_after_its_purge": {"Si*": 16, "C2*": 6.5, "CHCHC*": 0.085}, "change_in_solids": {}}, {"dose": "SiH2Cl2", "gases_given_off_less_taken_up": {"SiH2Cl2(g)": -0.024, "SiCl2(g)": 0.019, "H2(g)": 0.018, "C2H2(g)": 0.0093, "HCl(g)": 0.0057}, "left_after_its_purge": {"Si*": 16, "C2*": 6.5, "CHCHC*": 0.082}, "change_in_solids": {}}], "atoms_still_piling_up_in_each_cycle": {"Si": 0.0053}}, "simulated_window_up_to_400_°C": {"rev-vdW-DF2": "none", "r²SCAN+rVV10": "none", "optB88-vdW": "none", "RPBE": "none", "agreement": "No functional has one.", "rev-vdW-DF2, if every adsorbate crowds every other": "none", "rev-vdW-DF2, if the steps whose tops weren't found have no barrier": "none", "rev-vdW-DF2, if a metal atom can join or leave the film with one halogen, as at a kink": "none"}}